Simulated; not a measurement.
{"formula": "TlScVCl6", "space_group": "P-31c", "property": "electric field gradients and quadrupole couplings", "method": {"name": "r²SCAN+U+rVV10 (U = 1 eV on V)", "program": "dft", "known_error": "In our tests on 74 crystals, none a known magnet or with a U, 83 quadrupole couplings lay typically 10% from the measured ones, but small ones can be far off, and in four salts with nearly degenerate d orbitals Fe's Mössbauer splittings were mostly 1.6 to 3 times too large."}, "notes": ["The gradients are for atoms at rest. Vzz is the tensor's principal value of largest size. A coupling is the size of eQVzz/h, for the isotope's tabulated quadrupole moment Q (Stone, IAEA, INDC(NDS)-0833, 2021).", "Spin–orbit coupling is left out, which can move the gradients at and beside Tl. In our tests it moved some heavy elements' by next to nothing, and Bi's in Bi₂Se₃ by over half.", "We haven't compared a gradient at Tl with measurement, so the known error doesn't cover it.", "The gradients are those of the magnetic state, whose order, uneven filling of the orbitals or slight distortion can give a site a gradient or an asymmetry that the structure's symmetry forbids. Where it makes a site's atoms differ, the largest is given. An NQR line leaves out the hyperfine field of that order, which would split it.", "The remaining notes are on the crystal's structure and ground state.", "In our tests on five chlorides and bromides, the gap in r²SCAN with a U was up to 1.5 eV too narrow.", "r²SCAN+U+rVV10 can choose the wrong magnetic order, or give one to a crystal that really has none."], "caution": "The crystal's structure or ground state is in some doubt; see the notes after the results.", "structure": {"cell": {"a": 6.426, "c": 14.035}, "sites": [["Tl", "2b", 0, 0, 0], ["Sc", "2c", "1/3", "2/3", 0.25], ["V", "2d", "2/3", "1/3", 0.25], ["Cl", "12i", 0, 0.367, 0.6483]], "relaxed_in": "r²SCAN+U+rVV10 (U = 1 eV on V)", "starting_structure": "a calculated one from the Alexandria database"}, "values": {"sites": {"Tl": {"Vzz_1e21_V_per_m2": -6.33, "asymmetry": 0.0}, "Sc": {"Vzz_1e21_V_per_m2": 0.029, "asymmetry": 0.0, "isotope": "45Sc", "quadrupole_coupling_size_MHz": 0.153, "highest_NQR_line_MHz": 0.033}, "V": {"Vzz_1e21_V_per_m2": 0.041, "asymmetry": 0.0, "isotope": "51V", "quadrupole_coupling_size_MHz": 0.052, "highest_NQR_line_MHz": 0.011}, "Cl": {"Vzz_1e21_V_per_m2": -6.22, "asymmetry": 0.08, "Vzz_axis": "at 87° to its shortest bond (to Sc)", "isotope": "35Cl", "quadrupole_coupling_size_MHz": 12.3, "highest_NQR_line_MHz": 6.15}}}, "ground_state": {"method": "r²SCAN+U+rVV10", "program": "dft", "energy_above_hull_meV_per_atom": 23, "magnetic_order": "antiferromagnetic", "kind_of_order_is_decided_in_this_method": false}, "notes_on_the_results": {"notes": ["Among the atoms of Cl, Vzz lies along 6 different directions.", "By Löwdin's projections, Cl's p orbital along the axis of Vzz holds 1.91 electrons, and the two across it 1.79 each on average. These counts move charge from anions to cations, so they compare only between sites with like neighbours, and to about 0.03 electron. In our tests an imbalance of under 0.2 electron followed the gradient poorly.", "The remaining notes are on the crystal's structure and ground state.", "The magnetic order is undecided, since the lowest states are too close to rank with confidence.", "The gap depends on the order: in r²SCAN+U+rVV10 and on the same k-points, another state, with a net moment of 3.0 μB per formula unit, has a gap that is 0.09 eV narrower."]}, "run_times": {"this_property": ["r²SCAN+U+rVV10 single point with electric field gradients (18 atoms, 108 k-points, spin-polarised): 41 s on 16 vCPUs (Intel Xeon).", "r²SCAN+U+rVV10 single point (18 atoms, 108 k-points, spin-polarised): 48 s on 16 vCPUs (Intel Xeon).", "Together these used 24 vCPU-minutes."]}}